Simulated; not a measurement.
{"formula": "Y3RhPt2Sn3", "space_group": "P-62m", "property": "orbital make-up of the electronic states", "method": {"name": "r²SCAN, with Löwdin's projections of the states", "program": "our DFT code", "known_error": "In our tests on 61 crystals, our DFT code and VASP agreed within 0.05 eV on a centre and 1 point on a share nine times in ten, but another choice of orbitals often changes a share by 10 to 60% of itself, and typically moves a centre by 0.1 eV, or by 0.3 for an early metal's d and 0.7 for a metal's p."}, "notes": ["Our DFT code projects the states on free atoms' orbitals, made orthogonal by Löwdin's method, and our own script averages over energy, so counts and shares are approximate.", "A shell's centre is the mean energy of the middle 80% of its filled states, over all its element's atoms, and its marks are the means around their 10% and 90% points. Its count includes its share of the bonds, so a formally empty shell has one too.", "Energies are from the Fermi level, and states are counted down to −12 eV, or −17 for Y 4d, Sn 5s and Sn 5p. A shell may have gaps between its marks, so its centre is a mean and needn't be a level. Weight in a distant band can pull a mark far out, and the centre too.", "Densities of states are of both spins, and are converged to about 5%, except beside narrow peaks and in dips. Those at the Fermi level are averaged over about 0.1 eV, so beside a steep edge they take in its tail.", "The rest of the states lies in shells that aren't named, such as most elements' outer s, or in no orbital, as between the atoms. Most metals' empty p shells aren't projected on, so their neighbours' counts and shares take in part of that weight.", "The d shell of Y is wide enough to take in part of the neighbours' states, so its weight in the filled states and at the Fermi level can be too high.", "These states are calculated without spin–orbit coupling, which would split Pt 5d and Sn 5p."], "values": {"filled_shells": {"Y 4d": {"electrons_per_atom": 2.1, "centre_eV": -2.69, "lower_mark_eV": -6.4, "upper_mark_eV": -0.4}, "Rh 4d": {"electrons_per_atom": 8.4, "centre_eV": -2.61, "lower_mark_eV": -4.3, "upper_mark_eV": -1.2}, "Pt 5d": {"electrons_per_atom": 9.0, "centre_eV": -3.54, "lower_mark_eV": -4.5, "upper_mark_eV": -2.3}, "Sn 5s": {"electrons_per_atom": 1.3, "centre_eV": -7.91, "lower_mark_eV": -9.5, "upper_mark_eV": -3.3}, "Sn 5p": {"electrons_per_atom": 2.8, "centre_eV": -3.0, "lower_mark_eV": -5.7, "upper_mark_eV": -0.6}}, "states_at_the_fermi_level_per_eV_per_atom": 0.39, "mean_states_per_eV_per_atom_in_ranges_from_the_fermi_level": {"−1.5 to 0 eV": 0.55, "−0.3 to 0 eV": 0.42, "0 to 0.3 eV": 0.38, "0 to 1.5 eV": 0.39}, "shares_at_the_fermi_level_percent": {"Y 4d": 40, "Sn 5p": 29, "Pt 5d": 9, "Rh 4d": 6, "Sn 5s": 1, "the rest": 15}, "states_at_the_fermi_level_per_eV_per_atom_of_its_element": {"Y 4d": 0.47, "Rh 4d": 0.2, "Pt 5d": 0.15, "Sn 5s": 0.012, "Sn 5p": 0.34}}, "structure": {"cell": {"a": 7.533, "c": 3.912}, "sites": [["Y", "3f", 0.4062, 0, 0], ["Rh", "1a", 0, 0, 0], ["Pt", "2d", "1/3", "2/3", 0.5], ["Sn", "3g", 0.7445, 0, 0.5]], "relaxed_in": "r²SCAN", "starting_structure": "a calculated one from the Open Quantum Materials Database"}, "ground_state": {"method": "r²SCAN", "program": "our DFT code", "energy_above_hull_meV_per_atom": 0, "magnetic_order": "none"}, "notes_on_the_results": {"notes": ["Within 1.5 eV of the Fermi level the density of states, per eV and atom and averaged over about 0.1 eV, is highest (0.83) at −0.55 eV. It stays above half of that from −1.98 to −0.12 eV, which reaches beyond those 1.5 eV. Within 1.5 eV of the Fermi level it is lowest (0.21) at +0.70 eV."]}, "run_times": {"this_property": ["Our DFT code, r²SCAN single point with density of states (9 atoms, 324 k-points, 1,700-point k-mesh for the density of states): 22 s on 16 vCPUs (AMD EPYC)."]}}